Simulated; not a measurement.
{"subject": "Diffusion of one Co adatom on Ir(111) under 1.5% of biaxial compression", "series": ["Adatoms on Ir(111) under 1.5% of biaxial compression, in which the adatom changes", "Co adatoms on Ir(111), under strain, in which the biaxial strain changes"], "substrate": "The cell has Ir₆₄ and one adatom, in 10.68 × 10.68 Å at 60°, and is 22.1 Å high. It was cut from the fcc crystal (a = 3.834 Å in r²SCAN+rVV10), with close-packed rows along x, and its lowest 32 atoms are held. The clean slab was relaxed in each semilocal method, also from one random shake, which found nothing lower by over 0.02 eV. No other reconstruction was tried, whatever the real face does.", "method": {"r²SCAN+rVV10": "Plane-wave PAW in the DFT code, with a cutoff of 570 eV (the middle of a smooth one), 3 × 3 k-points centred on Γ, Gaussian smearing of 0.15 eV extrapolated to zero, and a dipole correction. Spin is collinear, with a free moment. Each site and saddle is converged to 0.03 eV/Å on DFT's own forces, and each saddle's DFT curvature along its path is negative or nearly zero, unless a doubt says otherwise. Forces had an SCF tolerance of 1e-6 eV an atom, which is looser than the default. Each energy had the default, and the program's search for lower electronic states.", "PBEsol": "Converged in the same way at its own lattice constant (-0.1%), with a cutoff of 420 eV. Its points began at r²SCAN+rVV10's, and it had no search of its own for other sites or paths.", "RPBE": "Converged in the same way at its own lattice constant (+1.4%), with a cutoff of 420 eV. Its points began at r²SCAN+rVV10's, and it had no search of its own for other sites or paths.", "search": "The learned potential PET-OMat-S v1.0.0, corrected to this case's 12 r²SCAN+rVV10 points, proposed the structures. From 6 unlike places it found 2 sites and traced 1 path between sites, and 4 exchanges with one surface atom, of which DFT followed the lowest if it came within about 0.6 eV of the hops. Every energy here is DFT's, but which sites a saddle joins, and the stability of each point in other directions, rest on that corrected potential. An exchange that DFT didn't follow can still end far below the adatom's lowest site.", "left_out": "The energies have no zero-point or thermal part, and no spin–orbit coupling. The cell is neutral, and the surface has no defects but those named."}, "known_errors": ["No measurement on a strained, capped, alloyed or partly covered metal was compared. Against 87 measured barriers on flat faces, mostly of metals, r²SCAN+rVV10's median error is 26% (0.08 eV), more often too high than too low, which misses our mark of 20%. Between cases that share an adatom or a substrate and differ by over 0.1 eV, it has the right order in 169 of 186 pairs, with a mean error of 47% of the mean difference. The measurements have errors too, and those of different laboratories sometimes differ severalfold. On the 67 that all three have, the median errors are 25% in r²SCAN+rVV10, 26% in PBEsol and 19% in RPBE.", "Against 26 measured adsorption energies of metal atoms, nearly all on metals, r²SCAN+rVV10's median error is 26% (0.53 eV; always guessing the measured median gives 15%), and it binds too strongly in 21. That misses our mark of 10%.", "A harder search from other starts, begun on another potential, was made for 24 random cases of this sort. It changed none of 31 barriers by over 0.03 eV, and 2 more had a value in only one of the searches. Rearranged structures are only met by chance, and it met one over 0.1 eV below the usual search's lowest in 1 of those cases. In one its lowest site was 1.6 eV (20%) higher.", "In 15 random cases on flat metals, two more layers with a finer k-mesh and more vacuum changed barriers by a mean of 0.01 eV (2% of their mean size) and at most 0.03 eV, and adsorption energies by a mean of 0.04 eV (1% or less of their mean size) and at most 0.14 eV. In 1 case the larger cell gave no barrier. In one more the two cells' lowest sites were unlike structures, 2.8 eV apart.", "In 11 random cases on flat metals, a wider cell changed barriers by a mean of 0.01 eV (3% of their mean size) and at most 0.07 eV, and adsorption energies by a mean of 0.04 eV (1% of their mean size) and at most 0.11 eV. In one more the two cells' lowest sites were unlike structures, 1.1 eV apart."], "meanings": "An adsorption energy is from the clean slab and the free atom, and is negative where the atom binds. A barrier for hopping is the highest saddle on the lowest route that was found from the adatom's lowest site to a copy of it, less that site's energy. A structure counts as rearranged, and not as a site, if an atom of the slab has left its place, or if the adatom lies over 2 Å below where it would touch the slab from above (by covalent radii).", "energies_eV": {"barrier for hopping, in the easiest direction": {"r²SCAN+rVV10": 0.186, "PBEsol": 0.24, "RPBE": 0.185}, "adsorption energy": {"r²SCAN+rVV10": -4.025, "PBEsol": -4.541, "RPBE": -3.348}}, "agreement_between_methods": ["The barrier for hopping spans 0.055 eV among these 3 methods, or 27% of their mean size.", "The adsorption energy spans 1.193 eV among these 3 methods, or 30% of their mean size.", "They agree on the sign of each energy that more than one of them gives."], "rates_per_second": {"about": "At 25, 100, 250 and 400 °C, for crossing one copy of that saddle from the site that its barrier counts from, by transition-state theory with no tunnelling or recrossing. Every method takes r²SCAN+rVV10's prefactors, which treat the adatom alone, on a held slab, as a quantum harmonic oscillator. The prefactors haven't been checked against measurements, and an error of 0.1 eV in a barrier changes a rate 49-fold at 25 °C and 5.6-fold at 400 °C.", "hopping, in the easiest direction": {"prefactor": "2.3e12, 2.3e12, 2.3e12, 2.3e12 (from vibrations of 3.0, 3.0 and 6.6 THz at the site, and 4.0 and 6.5 THz across the saddle)", "r²SCAN+rVV10": "1.6e9, 7.0e9, 3.7e10, 9.2e10", "PBEsol": "2.0e8, 1.3e9, 1.1e10, 3.6e10", "RPBE": "1.7e9, 7.2e9, 3.8e10, 9.4e10", "fastest_over_slowest": "8.5, 5.5, 3.4, 2.6"}}, "routes_in_r²SCAN+rVV10": {"barrier for hopping, in the easiest direction": "Routes of this height span the whole plane. On the corrected potential one of them has 2 moves, of 1.5 and 1.5 Å, and advances by (1.3, 2.3) Å."}, "sites_and_saddles_in_r²SCAN+rVV10": {"lowest site": {"place": "an hcp hollow (above an atom of the second layer)", "nearest_neighbours_A": "3 Ir at 2.45", "height_over_the_clean_slab's_outermost_atom_A": 1.9, "most_displaced_atom_of_the_slab": "Ir, by 0.05 Å", "adatom's_Bader_charge_e": 0.5, "adatom's_Hirshfeld_moment_muB": 2.22, "cell's_moment_muB": 2.29, "change_in_the_work_function_eV": -0.72, "atoms_around_the_adatom_A": "Co 0.00 0.00 0.00; Ir 0.00 -1.58 -1.87; Ir -1.37 0.79 -1.87; Ir 1.37 0.79 -1.87; Ir 2.68 -1.55 -1.90; Ir 0.00 3.10 -1.90; Ir -2.68 -1.55 -1.90; Ir 0.00 0.00 -4.09"}, "saddle of the hop": {"energy_over_the_lowest_site_eV": 0.186, "place": "a bridge", "nearest_neighbours_A": "2 Ir at 2.39", "height_over_the_clean_slab's_outermost_atom_A": 1.97, "most_displaced_atom_of_the_slab": "Ir, by 0.05 Å", "adatom's_Bader_charge_e": 0.5, "adatom's_Hirshfeld_moment_muB": 2.24, "cell's_moment_muB": 2.23, "change_in_the_work_function_eV": -0.74, "adatom's_rough_share_of_the_motion_along_the_path": 0.98, "atoms_around_the_adatom_A": "Co 0.00 0.00 0.00; Ir 0.71 1.18 -1.95; Ir -0.67 -1.21 -1.95; Ir -1.99 1.15 -1.93; Ir 2.02 -1.17 -1.93; Ir -0.65 3.47 -1.97; Ir -3.33 -1.17 -1.97; Ir 3.37 1.15 -1.96; Ir 0.69 -3.49 -1.96"}, "other site 1": {"energy_over_the_lowest_site_eV": 0.014, "place": "an fcc hollow (above no atom of the second layer)", "nearest_neighbours_A": "3 Ir at 2.46", "height_over_the_clean_slab's_outermost_atom_A": 1.92, "most_displaced_atom_of_the_slab": "Ir, by 0.05 Å", "adatom's_Bader_charge_e": 0.49, "adatom's_Hirshfeld_moment_muB": 2.19, "cell's_moment_muB": 2.26, "change_in_the_work_function_eV": -0.74, "atoms_around_the_adatom_A": "Co 0.00 0.00 0.00; Ir 0.00 1.57 -1.89; Ir -1.36 -0.79 -1.89; Ir 1.37 -0.79 -1.89; Ir -2.68 1.55 -1.92; Ir 2.68 1.55 -1.92; Ir 0.00 -3.10 -1.92"}}, "clean_surface": {"work_function_eV": {"r²SCAN+rVV10": 5.59, "PBEsol": 5.59, "RPBE": 5.32}, "top_layer's_d_band_centre_from_the_Fermi_level_eV": {"r²SCAN+rVV10": {"Ir": -2.44}}}, "free_atom": {"moment_muB": {"r²SCAN+rVV10": 3.0, "PBEsol": 3.0, "RPBE": 3.0}}, "run_times": ["r²SCAN+rVV10 relaxation of a bulk metal in the DFT code (1 atoms): 12 s on 8 vCPUs (AMD EPYC).", "r²SCAN+rVV10 relaxation of a clean slab (64 atoms): 509 s on 16 vCPUs (AMD EPYC).", "search for sites and paths on the learned potential PET-OMat-S v1.0.0 (65 atoms): 89 s on 8 vCPUs (AMD EPYC).", "r²SCAN+rVV10 single points that steer the search in the DFT code, 3 runs (65 atoms): 19 to 28 s each on one H100.", "search for sites and paths on the learned potential PET-OMat-S v1.0.0, corrected to the DFT points so far, 2 runs (65 atoms): 69 to 79 s each on 8 vCPUs (Intel Xeon).", "r²SCAN+rVV10 points that settle a minimum, and its search for lower states, in the DFT code, 2 runs (65 atoms): 44 to 51 s each on one H100.", "r²SCAN+rVV10 points that settle a saddle, and its search for lower states, in the DFT code (65 atoms): 112 s on one H100.", "r²SCAN+rVV10 single point of a clean slab, with the search for lower states, in the DFT code (64 atoms): 495 s on 16 vCPUs (AMD EPYC).", "r²SCAN+rVV10 states of a free atom in the DFT code (1 atoms): 275 s on 8 vCPUs (AMD EPYC).", "r²SCAN+rVV10 single points for the adatom's vibrations in the DFT code, 2 runs (65 atoms): 47 to 100 s each on one H100.", "PBEsol relaxation of a bulk metal in the DFT code (1 atoms): 8 s on 8 vCPUs (AMD EPYC).", "PBEsol relaxation of a clean slab, 2 runs (64 atoms): 13 to 184 s each on 16 vCPUs (AMD EPYC).", "PBEsol single point of a clean slab, with the search for lower states, in the DFT code (64 atoms): 207 s on 16 vCPUs (AMD EPYC).", "PBEsol states of a free atom in the DFT code (1 atoms): 26 s on 8 vCPUs (AMD EPYC).", "PBEsol points that settle a minimum, and its search for lower states, in the DFT code, 2 runs (65 atoms): 29 to 33 s each on one H100.", "PBEsol points that settle a saddle, and its search for lower states, in the DFT code (65 atoms): 39 s on one H100.", "RPBE relaxation of a bulk metal in the DFT code (1 atoms): 9 s on 8 vCPUs (AMD EPYC).", "RPBE relaxation of a clean slab, 2 runs (64 atoms): 23 to 199 s each on 16 vCPUs (AMD EPYC, Intel Xeon).", "RPBE single point of a clean slab, with the search for lower states, in the DFT code (64 atoms): 252 s on 16 vCPUs (Intel Xeon).", "RPBE states of a free atom in the DFT code (1 atoms): 30 s on 8 vCPUs (AMD EPYC).", "RPBE points that settle a minimum, and its search for lower states, in the DFT code, 2 runs (65 atoms): 26 to 31 s each on one H100.", "RPBE points that settle a saddle, and its search for lower states, in the DFT code (65 atoms): 44 s on one H100."]}